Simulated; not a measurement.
{"formula": "CsRb2SiF7", "space_group": "P4/mbm", "property": "pair of antisites", "of": {"defect": "Cs and Rb on each other's sites", "charge": 0}, "method": {"name": "r²SCAN supercell, relaxed in a fixed cell", "program": "dft", "known_error": "It wasn't checked against measurement; in our tests larger cells changed it by up to 0.52 eV, and may change it by more where the two atoms aren't neighbours or leave their sites."}, "notes": ["Two nearby atoms of unlike elements, from among Cs, Rb and Si, were exchanged in a supercell of 88 atoms that repeats every 11.7 Å, and all atoms were relaxed in the fixed cell.", "Only the neutral defect was calculated, though in a crystal with a gap a charged one may cost less.", "The remaining notes are on the crystal's structure and ground state.", "The gap of a halide in r²SCAN is typically 25 to 35% too narrow, by our tests."], "structure": {"cell": {"a": 8.031, "c": 5.859}, "sites": [["Cs", "2a", 0, 0, 0], ["Rb", "4h", 0.1935, 0.6935, 0.5], ["Si", "2d", 0, 0.5, 0], ["F", "2b", 0, 0, 0.5], ["F", "4g", 0.1488, 0.6488, 0], ["F", "8k", 0.3948, 0.8948, 0.2068]], "relaxed_in": "r²SCAN", "starting_structure": "a measured one from the Crystallography Open Database"}, "values": {"energy_to_exchange_two_nearby_atoms_eV": 0.14}, "ground_state": {"method": "r²SCAN", "program": "dft", "energy_above_hull_meV_per_atom": 0, "magnetic_order": "none"}, "notes_on_the_results": {"notes": ["The cheapest pair is Cs–Rb (4.13 Å), whose exchange takes 0.14 eV.", "The mean distance to the atoms that were nearest to each site goes from 3.02 to 2.92 Å with Rb on Cs's site (6 F, which end at 2.83 to 3.01 Å) and from 2.96 to 3.03 Å with Cs on Rb's site (10 F, which end at 2.90 to 3.11 Å).", "The crystal's gap in r²SCAN is 6.63 eV, and the swap leaves no level deep in it, and no free electrons or holes.", "A learned potential (PET-OMat) gave DFT its first guess, and found no other low minimum by pushing the atoms around this pair, leaving aside any in which it goes back. Further pairs were relaxed only with that potential, which puts Rb–Si (3.66 Å) and Cs–Si (4.02 Å) higher, though it can misrank them."]}, "run_times": {"this_property": ["The learned potential PET-OMat, relaxations of a supercell with an antisite pair (88 atoms, 3 defect positions): 4.0 min on 16 vCPUs (AMD EPYC).", "r²SCAN relaxation in a fixed cell, 2 runs (88 atoms, 4 k-points): 23 s (4 steps) and 49 s (5 steps) on 16 vCPUs (Intel Xeon).", "r²SCAN single point, 3 runs (88 atoms): from 34 s (4 k-points, spin-polarised) to 92 s (3×3×3 k-mesh) on 16 vCPUs (Intel Xeon), summing to 2.9 min.", "r²SCAN single point, 2 runs (22 atoms): 10 s (16 k-points) and 18 s (108 k-points) on 4 vCPUs (Intel Xeon).", "Together these used 2.2 vCPU-hours.", "Its runs, timed or not, include those on the perfect crystal."]}}